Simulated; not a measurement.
{"formula": "LiPuO2(AsO4)", "space_group": "P-1", "property": "orbital make-up of the electronic states", "method": {"name": "r²SCAN, with Löwdin's projections of the states", "program": "our DFT code", "known_error": "In our tests on 61 crystals, our DFT code and VASP agreed within 0.05 eV on a centre and 1 point on a share nine times in ten, but another choice of orbitals often changes a share by 10 to 60% of itself, and typically moves a centre by 0.1 eV, or by 0.3 for an early metal's d and 0.7 for a metal's p."}, "notes": ["Our DFT code projects the states on free atoms' orbitals, made orthogonal by Löwdin's method, and our own script averages over energy, so counts and shares are approximate.", "A shell's centre is the mean energy of the middle 80% of its filled states, over all its element's atoms, and its marks are the means around their 10% and 90% points. Its count includes its share of the bonds, so a formally empty shell has one too.", "What a shell has below the lowest energy that is counted, as in the 2s bands of N, O and F, is left out, so its count can be short.", "Energies are from the valence-band top, and states are counted down to −12 eV, or −17 for As 4s. A shell may have gaps between its marks, so its centre is a mean and needn't be a level. Weight in a distant band can pull a mark far out, and the centre too.", "In reality the 5f states of Pu are much changed by spin–orbit coupling and by correlation, which are left out, so their figures are only a rough guide.", "The shares of the highest filled and the lowest empty state are means over any states that are degenerate with them. Those within 0.3 eV can differ, since a flatter band nearby can outweigh that state.", "The rest of the states lies in shells that aren't named, such as most elements' outer s, or in no orbital, as between the atoms. Most metals' empty p shells aren't projected on, so their neighbours' counts and shares take in part of that weight.", "The d shell of Pu is wide enough to take in part of the neighbours' states, so its weight in the filled states can be too high.", "The remaining notes are on the crystal's structure and ground state.", "A partly filled 5f shell has several states in r²SCAN, and a calculation can end in one that is up to 0.1 eV per atom above the lowest, with another gap and another ranking of the magnetic orders.", "r²SCAN puts the filled 5f levels of plutonium too high and the empty ones too low, so the real gap may be much wider than r²SCAN's, as it was by 1.5 to 2 eV in our tests of three dioxides.", "With spin–orbit coupling a gap in r²SCAN is usually too narrow, so it needn't be nearer the real one than the gap without.", "r²SCAN can choose the wrong magnetic order, or give one to a crystal that really has none."], "caution": "The crystal's structure or ground state is in some doubt; see the notes after the results.", "values": {"filled_shells": {"Pu 6d": {"electrons_per_atom": 1.5, "centre_eV": -3.73, "lower_mark_eV": -5.6, "upper_mark_eV": -2.2}, "Pu 5f": {"electrons_per_atom": 4.8, "centre_eV": -1.66, "lower_mark_eV": -3.5, "upper_mark_eV": -0.2}, "As 4s": {"electrons_per_atom": 0.5, "centre_eV": -8.35, "lower_mark_eV": -8.6, "upper_mark_eV": -7.6}, "As 4p": {"electrons_per_atom": 1.2, "centre_eV": -4.85, "lower_mark_eV": -5.4, "upper_mark_eV": -2.8}, "O 2p": {"electrons_per_atom": 4.6, "centre_eV": -2.69, "lower_mark_eV": -5.2, "upper_mark_eV": -1.0}}, "shares_within_0.3_eV_of_the_valence_band_top_percent": {"Pu 5f": 75, "O 2p": 21, "the rest": 3}, "shares_within_0.3_eV_of_the_conduction_band_bottom_percent": {"Pu 5f": 88, "O 2p": 9, "the rest": 2}, "shares_of_the_highest_filled_state_percent": {"Pu 5f": 70, "O 2p": 27, "the rest": 3}, "shares_of_the_lowest_empty_state_percent": {"Pu 5f": 91, "O 2p": 5, "As 4p": 1, "the rest": 2}, "other_spins_edge_below_the_valence_band_top_eV": 0.49, "other_spins_edge_above_the_conduction_band_bottom_eV": 0.33, "top_and_bottom_have_opposite_spins": false}, "structure": {"cell": {"a": 5.012, "b": 5.243, "c": 10.169, "alpha": 90.16, "beta": 97.1, "gamma": 105.61}, "sites": [["Li", "2i", 0.0525, 0.4504, 0.767], ["Pu", "1a", 0, 0, 0], ["Pu", "1h", 0.5, 0.5, 0.5], ["As", "2i", 0.4266, 0.0287, 0.7443], ["O", "2i", 0.178, 0.4785, 0.4031], ["O", "2i", 0.1995, 0.835, 0.8381], ["O", "2i", 0.251, 0.3018, 0.992], ["O", "2i", 0.2578, 0.8374, 0.1652], ["O", "2i", 0.2965, 0.2741, 0.6796], ["O", "2i", 0.4588, 0.8388, 0.6185]], "relaxed_in": "r²SCAN", "starting_structure": "a guess, made by putting other elements into another crystal's structure, and relaxing or resizing it with learned potentials"}, "ground_state": {"method": "r²SCAN", "program": "our DFT code", "energy_above_hull_meV_per_atom": 0, "magnetic_order": "ferromagnetic", "kind_of_order_is_decided_in_this_method": false}, "notes_on_the_results": {"notes": ["The remaining notes are on the crystal's structure and ground state.", "The ground state's moments on plutonium are the spins alone, without the orbital moments that spin–orbit coupling brings. The real moments on plutonium, and their order, may be quite different, or they may vanish.", "The magnetic order is undecided, since the lowest states are too close to rank with confidence.", "The gap depends on the order: in r²SCAN and on the same k-points, another state, with opposed spins and no net moment, has a gap that is 0.08 eV wider."]}, "run_times": {"this_property": ["Our DFT code, r²SCAN single point with density of states (18 atoms, 90 k-points, 792-point k-mesh for the density of states, spin-polarised): 2.8 min on 16 vCPUs (Intel Xeon)."]}}